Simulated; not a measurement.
{"material": "Pmn2₁ TaIrTe₄(001) on Cmcm HfSi₂(010)", "family": "joints between two conductors", "design": {"substrate": "HfSi2", "film": "TaIrTe4", "fit": 1}, "method": "One abrupt interface between two stoichiometric slabs in vacuum, at 0 K, with the film strained to the substrate. Indices are on the axes of each space group's standard setting. Each crystal was relaxed beforehand in r²SCAN+rVV10 in VASP. The learned potential PET-MAD ranked its faces and endings, and with D3 chose the arrangement, and but for magnetic metals and some other magnets set the film's thinning and inner displacements and each slab's far face, which DFT holds as they are. r²SCAN+rVV10 in our DFT code (PAW, 480 eV, dipole correction) relaxed up to 6 Å on each side of the interface, and the same atoms of each slab alone, for up to three pairs of endings. The values are those of the pair with the highest work of separation less the cost of its two cuts, which is the potential's less what the bare slabs gain in DFT.", "check_against_measurements": {"summary": "The works were compared with published values for 30 pairs. The 6 pairs of solid elements, whose values rest on estimated surface energies, were 0.27 J/m² off (root mean square), but the 24 of a metal on a carbide, nitride or boride, mostly measured as liquid drops and then raised by 28% (the median by which the solid metals' calculated surface energies exceed their liquids' measured surface tensions), were 1.3 J/m² too high on average, and their differences hardly beat predicting none (1.15 against 1.26 J/m²). The work functions of 41 faces, nearly all of elements, were 0.31 eV off, and 0.11 eV too low on average. Works between other compounds, and the distance, are unchecked. About a fifth of the library was added after this comparison: most of its magnets, ordered alloys and semimetals, every crystal of over 24 atoms, and those with Pr, Nd or a noble gas.", "properties": {"work of separation": {"bar": "missed, with an error in a change of 1.18 J/m², against a bar of 0.45 and 1.44 for predicting no change", "least_change_taken_as_resolved": "1.45 J/m²"}, "contact potential": {"bar": "missed, with an error in a change of 0.41 eV, against a bar of 0.30 and 0.82 for predicting no change", "least_change_taken_as_resolved": "0.45 eV"}}}, "warnings": ["Nothing tests how far the two crystals would react in time, or whether this interface could be grown. Other faces, endings or oxygen contents can give very different values."], "caution": "Some of these results are doubtful; see the notes after them.", "substrate": {"formula": "HfSi2", "space_group": "Cmcm", "lattice_lengths_A": [3.649, 14.542, 3.638], "face": "(010)", "cells_in_the_ending": 1, "outer_planes_before_relaxing": "Hf, Si at 0.8 Å, Si at 2.3 Å", "on_the_relaxed_bare_face": "each element's outermost atom lies at a depth of 0.0 Å for Si and 0.9 Å for Hf", "bare_work_function_eV": 4.41}, "film": {"formula": "TaIrTe4", "space_group": "Pmn2_1", "lattice_lengths_A": [3.817, 12.539, 13.399], "face": "(001)", "cells_in_the_ending": 1, "outer_planes_before_relaxing": "Te₂, Te₂ at 0.6 Å, Ta₂Ir₂ at 2.0 Å", "on_the_relaxed_bare_face": "each element's outermost atom lies at a depth of 0.0 Å for Te, 1.9 Å for Ta and 1.9 Å for Ir", "note": "The lattice lengths are the unstrained crystal's, and the bare levels the strained film's.", "bare_work_function_eV": 4.58}, "fit": "3 cells of TaIrTe₄(001) on 11 of HfSi₂(010), with [100] along [301], in 146.1 Å² and 204 atoms; the film is strained by +2.3% and −0.6% in the plane and −0.6% along its normal", "values": {"work_of_separation_J_per_m2": 1.07, "shortest_distance_across_A": 2.76, "contact_potential_eV": 0.17}, "standard_errors": {}, "definitions": {"work_of_separation_J_per_m2": "The energy to part the interface into two relaxed slabs, with the film still strained.", "shortest_distance_across_A": "The shortest distance between an atom of the substrate and one of the film.", "contact_potential_eV": "The film's work function less the substrate's, on the bare faces that join."}, "search": ["the learned potential PET-MAD, with D3's dispersion, relaxed 30 placings of 3 pairs of endings, and has a work of separation of 1.40 J/m² for this one", "HfSi₂ ends, before relaxing and in one cell of its face, in Hf, Si at 0.8 Å, Si at 2.3 Å", "TaIrTe₄ ends, before relaxing and in one cell of its face, in Te₂, Te₂ at 0.6 Å, Ta₂Ir₂ at 2.0 Å"], "other_endings": ["in the same DFT with HfSi₂ ending in Si, Hf at 0.8 Å, Si₂ at 2.9 Å, which ranks 0.43 J/m² behind: contact potential +0.25 eV and work of separation 0.70 J/m², with a bare work function of 4.33 eV for HfSi₂ and Te–Si nearest across (its joined cell's furthest atom, of Te, moved 0.50 Å)", "in the same DFT with HfSi₂ ending in Si₂, Hf at 2.1 Å, Si at 2.9 Å, which ranks 0.80 J/m² behind: contact potential −0.83 eV and work of separation 0.47 J/m², with a bare work function of 5.41 eV for HfSi₂ and Te–Si nearest across (its joined cell's furthest atom, of Te, moved 0.16 Å)"], "bonding": "shortest distance across 2.76 Å (Te–Hf, the film's atom first); contacts within 1.17 times their covalent radii and 0.7 Å of both atoms' shortest: Te–Hf 13.0 per nm² at 2.76–3.57 Å, Te–Si 0.7 per nm² at 2.83 Å", "structure": {"cell_A": [[3.638, 10.948, 0.0], [-10.915, 7.299, 0.0], [0.0, 0.0, 38.4]], "symbols": "Si Si Hf Si Si Hf Si Si Hf Si Si Hf Si Si Hf Si Si Hf Si Si Hf Si Si Hf Si Si Hf Si Si Hf Si Si Hf Si Si Hf Si Si Hf Si Si Hf Si Si Hf Si Si Hf Si Si Hf Si Si Hf Si Si Hf Si Si Hf Si Si Hf Si Si Hf Si Si Hf Si Si Hf Si Si Hf Si Si Hf Si Si Hf Si Si Hf Si Si Hf Si Si Hf Si Si Hf Si Si Hf Si Si Hf Si Si Hf Si Si Hf Si Si Hf Si Si Hf Si Si Hf Si Si Hf Si Si Hf Si Si Hf Si Si Hf Si Si Hf Si Si Hf Te Te Te Te Ta Ir Ir Ta Te Te Te Te Te Te Te Te Ta Ir Ir Ta Te Te Te Te Te Te Te Te Ta Ir Ir Ta Te Te Te Te Te Te Te Te Ta Ir Ir Ta Te Te Te Te Te Te Te Te Ta Ir Ir Ta Te Te Te Te Te Te Te Te Ta Ir Ir Ta Te Te Te Te", "substrate_atoms": 132, "positions_from_the_learned_potential_A": [[-6.37, 9.12, 6.65], [-4.55, 7.3, 6.65], [-4.55, 9.12, 8.8], [-6.37, 7.3, 9.46], [-4.55, 10.95, 11.04], [-6.37, 9.12, 11.8], [-6.37, 10.95, 13.9], [-4.55, 9.12, 13.9], [-4.56, 10.92, 15.97], [-6.39, 9.1, 16.85], [-4.56, 9.11, 18.39], [-6.39, 7.28, 19.05], [-6.37, 12.77, 6.65], [-4.55, 10.95, 6.65], [-4.55, 12.77, 8.8], [-6.37, 10.95, 9.46], [-4.55, 14.6, 11.04], [-6.37, 12.77, 11.8], [-6.37, 14.6, 13.9], [-4.55, 12.77, 13.9], [-4.55, 14.6, 15.96], [-6.36, 12.76, 16.77], [-4.54, 12.77, 18.37], [-6.37, 10.92, 18.94], [-6.37, 16.42, 6.65], [-4.55, 14.6, 6.65], [-4.55, 16.42, 8.8], [-6.37, 14.6, 9.46], [-8.19, 7.3, 11.04], [-6.37, 16.42, 11.8], [-10.01, 7.3, 13.9], [-8.19, 5.47, 13.9], [-8.19, 7.32, 15.99], [-6.34, 16.44, 16.73], [-4.56, 16.43, 18.36], [-6.35, 14.59, 18.87], [-2.73, 5.47, 6.65], [-0.91, 3.65, 6.65], [-0.91, 5.47, 8.8], [-2.73, 3.65, 9.46], [-0.91, 7.3, 11.04], [-2.73, 5.47, 11.8], [-2.73, 7.3, 13.9], [-0.91, 5.47, 13.9], [-0.9, 7.29, 15.97], [-2.72, 5.49, 16.8], [-0.91, 5.5, 18.4], [-2.72, 3.7, 18.92], [-2.73, 9.12, 6.65], [-0.91, 7.3, 6.65], [-0.91, 9.12, 8.8], [-2.73, 7.3, 9.46], [-0.91, 10.95, 11.04], [-2.73, 9.12, 11.8], [-2.73, 10.95, 13.9], [-0.91, 9.12, 13.9], [-0.9, 10.95, 15.96], [-2.73, 9.09, 16.76], [-0.89, 9.13, 18.39], [-2.72, 7.32, 18.93], [-2.73, 12.77, 6.65], [-0.91, 10.95, 6.65], [-0.91, 12.77, 8.8], [-2.73, 10.95, 9.46], [-4.55, 3.65, 11.04], [-2.73, 12.77, 11.8], [-2.73, 14.6, 13.9], [-0.91, 12.77, 13.9], [-4.54, 3.67, 15.97], [-2.72, 12.77, 16.71], [-0.89, 12.78, 18.38], [-2.73, 10.95, 18.75], [-6.37, 5.47, 6.65], [-4.55, 3.65, 6.65], [-4.55, 5.47, 8.8], [-2.73, 14.6, 9.46], [-4.55, 7.3, 11.04], [-6.37, 5.47, 11.8], [-6.37, 7.3, 13.9], [-4.55, 5.47, 13.9], [-4.55, 7.3, 15.98], [-6.37, 5.52, 16.77], [-4.55, 5.51, 18.37], [-2.7, 14.6, 18.74], [-10.01, 9.12, 6.65], [-8.19, 7.3, 6.65], [-8.19, 9.12, 8.8], [-10.01, 7.3, 9.46], [-8.19, 10.95, 11.04], [-10.01, 9.12, 11.8], [0.91, 3.65, 13.9], [-8.19, 9.12, 13.9], [-8.19, 10.93, 16.0], [-10.01, 9.11, 16.87], [-8.21, 9.1, 18.47], [-10.03, 7.26, 19.1], [0.91, 5.47, 6.65], [-8.19, 10.95, 6.65], [-8.19, 12.77, 8.8], [0.91, 3.65, 9.46], [-8.19, 14.6, 11.04], [0.91, 5.47, 11.8], [0.91, 7.3, 13.9], [-8.19, 12.77, 13.9], [-8.18, 14.59, 15.97], [0.91, 5.46, 16.79], [-8.16, 12.75, 18.35], [0.89, 3.66, 18.98], [0.91, 9.12, 6.65], [-8.19, 14.6, 6.65], [2.73, 9.12, 8.8], [0.91, 7.3, 9.46], [2.73, 10.95, 11.04], [0.91, 9.12, 11.8], [0.91, 10.95, 13.9], [2.73, 9.12, 13.9], [2.73, 10.96, 15.98], [0.89, 9.14, 16.73], [2.75, 9.13, 18.19], [0.95, 7.31, 18.86], [0.91, 12.77, 6.65], [2.73, 10.95, 6.65], [-0.91, 1.82, 8.8], [0.91, 10.95, 9.46], [-0.91, 3.65, 11.04], [-2.73, 1.82, 11.8], [-2.73, 3.65, 13.9], [-0.91, 1.82, 13.9], [-0.9, 3.64, 15.99], [-2.73, 1.83, 16.79], [-0.94, 1.81, 18.39], [0.91, 10.94, 18.95], [-1.19, 6.42, 31.75], [-5.88, 11.84, 31.72], [-9.63, 10.96, 31.29], [-3.54, 9.12, 31.17], [-1.19, 4.4, 29.88], [-5.83, 9.82, 29.92], [-2.96, 6.92, 29.78], [-7.6, 12.34, 29.78], [-4.04, 11.26, 28.57], [0.83, 5.77, 28.39], [-2.95, 4.9, 27.97], [-7.59, 10.31, 27.92], [-5.14, 9.63, 25.06], [-0.35, 4.07, 25.06], [-7.47, 12.45, 24.66], [-2.72, 6.83, 24.56], [-4.98, 11.82, 23.34], [-0.42, 6.1, 23.28], [-3.29, 9.07, 23.22], [-9.4, 11.09, 23.18], [-2.23, 4.58, 21.85], [-6.93, 10.34, 21.8], [-3.27, 11.11, 21.46], [1.3, 5.77, 21.28], [0.02, 10.07, 31.75], [-4.66, 15.49, 31.72], [-8.41, 14.61, 31.29], [-2.33, 12.77, 31.17], [0.02, 8.05, 29.88], [-4.62, 13.47, 29.92], [-1.75, 10.57, 29.78], [-6.39, 15.99, 29.78], [-2.83, 14.91, 28.57], [2.05, 9.42, 28.39], [-1.74, 8.55, 27.97], [-6.38, 13.96, 27.92], [-3.68, 13.27, 25.25], [0.81, 7.71, 25.08], [-6.3, 15.96, 24.71], [-1.48, 10.47, 24.58], [-3.86, 15.27, 23.34], [0.83, 9.75, 23.33], [-2.01, 12.7, 23.21], [-8.3, 14.74, 23.13], [-1.04, 8.3, 21.94], [-5.87, 13.99, 21.73], [-2.11, 14.69, 21.44], [2.41, 9.41, 21.11], [-2.41, 2.77, 31.75], [-7.09, 8.2, 31.72], [-10.84, 7.31, 31.29], [-4.75, 5.47, 31.17], [1.23, 11.7, 29.88], [-7.04, 6.17, 29.92], [-4.18, 3.27, 29.78], [-8.82, 8.69, 29.78], [-5.25, 7.61, 28.57], [-0.38, 2.12, 28.39], [-0.53, 12.2, 27.97], [-8.8, 6.66, 27.92], [-6.2, 5.95, 25.16], [2.11, 11.38, 25.06], [-8.76, 8.66, 24.53], [-3.82, 3.17, 24.56], [-6.3, 7.87, 23.21], [-1.56, 2.42, 23.24], [-4.47, 5.37, 23.17], [-7.11, 18.04, 23.1], [0.28, 11.94, 21.88], [-8.22, 6.56, 21.6], [-4.39, 7.37, 21.35], [0.35, 2.04, 21.38]], "relaxed_positions_A": [[-6.37, 9.12, 6.65], [-4.55, 7.3, 6.65], [-4.55, 9.12, 8.8], [-6.37, 7.3, 9.46], [-4.55, 10.95, 11.04], [-6.37, 9.12, 11.8], [-6.37, 10.95, 13.9], [-4.55, 9.12, 13.9], [-4.57, 10.93, 15.99], [-6.38, 9.12, 16.88], [-4.56, 9.11, 18.44], [-6.42, 7.26, 19.13], [-6.37, 12.77, 6.65], [-4.55, 10.95, 6.65], [-4.55, 12.77, 8.8], [-6.37, 10.95, 9.46], [-4.55, 14.6, 11.04], [-6.37, 12.77, 11.8], [-6.37, 14.6, 13.9], [-4.55, 12.77, 13.9], [-4.55, 14.59, 15.98], [-6.38, 12.77, 16.81], [-4.56, 12.79, 18.4], [-6.37, 10.93, 19.05], [-6.37, 16.42, 6.65], [-4.55, 14.6, 6.65], [-4.55, 16.42, 8.8], [-6.37, 14.6, 9.46], [-8.19, 7.3, 11.04], [-6.37, 16.42, 11.8], [-10.01, 7.3, 13.9], [-8.19, 5.47, 13.9], [-8.19, 7.32, 16.01], [-6.32, 16.43, 16.71], [-4.56, 16.39, 18.41], [-6.42, 14.63, 18.98], [-2.73, 5.47, 6.65], [-0.91, 3.65, 6.65], [-0.91, 5.47, 8.8], [-2.73, 3.65, 9.46], [-0.91, 7.3, 11.04], [-2.73, 5.47, 11.8], [-2.73, 7.3, 13.9], [-0.91, 5.47, 13.9], [-0.9, 7.28, 15.99], [-2.71, 5.49, 16.82], [-0.9, 5.52, 18.44], [-2.7, 3.72, 18.99], [-2.73, 9.12, 6.65], [-0.91, 7.3, 6.65], [-0.91, 9.12, 8.8], [-2.73, 7.3, 9.46], [-0.91, 10.95, 11.04], [-2.73, 9.12, 11.8], [-2.73, 10.95, 13.9], [-0.91, 9.12, 13.9], [-0.91, 10.96, 15.98], [-2.74, 9.1, 16.77], [-0.89, 9.14, 18.37], [-2.72, 7.33, 18.98], [-2.73, 12.77, 6.65], [-0.91, 10.95, 6.65], [-0.91, 12.77, 8.8], [-2.73, 10.95, 9.46], [-4.55, 3.65, 11.04], [-2.73, 12.77, 11.8], [-2.73, 14.6, 13.9], [-0.91, 12.77, 13.9], [-4.53, 3.67, 15.98], [-2.71, 12.78, 16.76], [-0.87, 12.77, 18.51], [-2.73, 10.95, 18.78], [-6.37, 5.47, 6.65], [-4.55, 3.65, 6.65], [-4.55, 5.47, 8.8], [-2.73, 14.6, 9.46], [-4.55, 7.3, 11.04], [-6.37, 5.47, 11.8], [-6.37, 7.3, 13.9], [-4.55, 5.47, 13.9], [-4.56, 7.3, 15.99], [-6.37, 5.5, 16.79], [-4.54, 5.51, 18.39], [-2.69, 14.6, 18.79], [-10.01, 9.12, 6.65], [-8.19, 7.3, 6.65], [-8.19, 9.12, 8.8], [-10.01, 7.3, 9.46], [-8.19, 10.95, 11.04], [-10.01, 9.12, 11.8], [0.91, 3.65, 13.9], [-8.19, 9.12, 13.9], [-8.2, 10.93, 16.02], [-10.01, 9.1, 16.89], [-8.21, 9.11, 18.49], [-10.04, 7.23, 19.17], [0.91, 5.47, 6.65], [-8.19, 10.95, 6.65], [-8.19, 12.77, 8.8], [0.91, 3.65, 9.46], [-8.19, 14.6, 11.04], [0.91, 5.47, 11.8], [0.91, 7.3, 13.9], [-8.19, 12.77, 13.9], [-8.19, 14.58, 15.98], [0.91, 5.47, 16.84], [-8.17, 12.75, 18.44], [0.87, 3.65, 19.07], [0.91, 9.12, 6.65], [-8.19, 14.6, 6.65], [2.73, 9.12, 8.8], [0.91, 7.3, 9.46], [2.73, 10.95, 11.04], [0.91, 9.12, 11.8], [0.91, 10.95, 13.9], [2.73, 9.12, 13.9], [2.73, 10.97, 15.98], [0.87, 9.14, 16.67], [2.74, 9.15, 18.1], [0.96, 7.36, 18.96], [0.91, 12.77, 6.65], [2.73, 10.95, 6.65], [-0.91, 1.82, 8.8], [0.91, 10.95, 9.46], [-0.91, 3.65, 11.04], [-2.73, 1.82, 11.8], [-2.73, 3.65, 13.9], [-0.91, 1.82, 13.9], [-0.9, 3.65, 16.01], [-2.73, 1.83, 16.83], [-0.94, 1.82, 18.45], [0.93, 10.92, 19.02], [-1.12, 6.39, 31.87], [-5.8, 11.82, 31.84], [-9.55, 10.93, 31.4], [-3.46, 9.09, 31.29], [-1.12, 4.37, 29.99], [-5.75, 9.79, 30.03], [-2.88, 6.89, 29.9], [-7.52, 12.31, 29.9], [-3.96, 11.23, 28.68], [0.91, 5.74, 28.5], [-2.88, 4.87, 28.08], [-7.51, 10.28, 28.03], [-5.11, 9.55, 25.04], [-0.33, 4.02, 25.09], [-7.41, 12.46, 24.67], [-2.67, 6.81, 24.58], [-4.9, 11.79, 23.39], [-0.45, 6.03, 23.3], [-3.22, 9.04, 23.23], [-9.34, 11.06, 23.26], [-2.2, 4.51, 21.86], [-6.85, 10.26, 21.86], [-3.23, 11.1, 21.49], [1.39, 5.78, 21.4], [0.1, 10.04, 31.87], [-4.58, 15.46, 31.84], [-8.34, 14.58, 31.4], [-2.25, 12.74, 31.29], [0.1, 8.02, 29.99], [-4.54, 13.44, 30.03], [-1.67, 10.54, 29.9], [-6.31, 15.96, 29.9], [-2.75, 14.88, 28.68], [2.13, 9.39, 28.5], [-1.66, 8.52, 28.08], [-6.3, 13.93, 28.03], [-3.6, 13.25, 25.29], [0.83, 7.62, 25.1], [-6.22, 16.01, 24.81], [-1.46, 10.43, 24.64], [-3.81, 15.3, 23.41], [0.85, 9.7, 23.43], [-1.93, 12.65, 23.26], [-8.16, 14.92, 23.19], [-0.96, 8.26, 21.94], [-5.8, 13.94, 21.8], [-2.09, 14.67, 21.5], [2.63, 9.23, 20.92], [-2.33, 2.74, 31.87], [-7.01, 8.17, 31.84], [-10.76, 7.28, 31.4], [-4.67, 5.44, 31.29], [1.31, 11.67, 29.99], [-6.96, 6.14, 30.03], [-4.1, 3.24, 29.9], [-8.74, 8.66, 29.9], [-5.17, 7.58, 28.68], [-0.3, 2.09, 28.5], [-0.45, 12.17, 28.08], [-8.72, 6.63, 28.03], [-6.09, 5.89, 25.24], [2.11, 11.34, 25.11], [-8.77, 8.59, 24.58], [-3.77, 3.15, 24.59], [-6.33, 7.73, 23.23], [-1.55, 2.37, 23.28], [-4.41, 5.35, 23.19], [-7.18, 17.94, 23.12], [0.33, 11.83, 21.94], [-8.21, 6.5, 21.63], [-4.35, 7.34, 21.39], [0.38, 2.01, 21.47]], "largest_force_eV_per_A": 0.075}, "notes_on_the_results": {"warnings": ["TaIrTe₄ has few states at its Fermi level, which its faces, strain or doping can therefore move, and it's calculated without spin–orbit coupling.", "Alone, the slab of HfSi₂ has rearranged, moving an atom of Si by 1.6 Å. Its bare levels are that slab's, and the work is measured against it."]}, "run_times": ["structure search with the learned potential PET-MAD and D3 (204 atoms): 327 s on 16 vCPUs (AMD EPYC).", "r²SCAN+rVV10 relaxation of a slab in our DFT code, 7 runs (72 to 204 atoms): 192 to 2,640 s each on 16 vCPUs (Intel Xeon).", "r²SCAN+rVV10 single point of a slab in our DFT code, 3 runs (204 atoms): 547 to 1,269 s each on 60 vCPUs (AMD EPYC, Intel Xeon).", "r²SCAN+rVV10 single point of a slab in our DFT code, 4 runs (72 to 132 atoms): 235 to 947 s each on 16 vCPUs (Intel Xeon)."]}